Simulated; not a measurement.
{"formula": "NaOCN", "space_group": "R3m", "property": "piezoelectric response", "method": {"name": "r²SCAN, from the Berry phases and stresses of strained cells, the Born charges and the vibrations at Γ, at 0 K", "program": "dft", "known_error": "In our tests of r²SCAN on three crystals like wurtzite, d₃₃ was 2 to 20% from the measured one, and a soft crystal's coefficients, or those whose electrons' and atoms' parts largely cancel, can be much further off."}, "notes": ["The coefficients are the independent ones of one domain, in Voigt's notation, with x along a and y in the plane of a and b. e is for a held strain, and d for a free crystal. Both change sign in the inverted crystal.", "The remaining notes are on the crystal's structure and ground state.", "A real form can lie above another if it is made at high pressure or temperature. DFT can also misrank two forms, as r²SCAN puts rutile above anatase, and hcp Co above bcc.", "The gap in r²SCAN is typically 20 to 30% too narrow, by our tests."], "caution": "The crystal's structure or ground state is in some doubt; see the notes after the results.", "values": {"largest_longitudinal_e_C_per_m2": null, "largest_longitudinal_d_pC_per_N": null, "largest_shear_d_pC_per_N": null, "size_of_hydrostatic_d_pC_per_N": null, "largest_longitudinal_g_mV_m_per_N": null, "largest_thickness_coupling_k2_percent": null, "largest_shear_thickness_coupling_k2_percent": null, "largest_clamped_film_e31f_C_per_m2": null, "largest_harvesting_figure_GPa": null, "e_C_per_m2": null, "d_pC_per_N": null}, "structure": {"cell": {"a": 3.581, "c": 15.058}, "sites": [["Na", "3a", 0, 0, 0], ["C", "3a", 0, 0, 0.4961], ["O", "3a", 0, 0, 0.577], ["N", "3a", 0, 0, 0.4176]], "relaxed_in": "r²SCAN", "starting_structure": "a calculated one from the Materials Project"}, "ground_state": {"method": "r²SCAN", "program": "dft", "energy_above_hull_meV_per_atom": 79, "magnetic_order": "none"}, "notes_on_the_results": {"notes": ["No reliable coefficients were found. With the atoms free, the lowest eigenvalue of the elastic constants, which counts a shear's constant twice, is −8.3 GPa, and still −4.3 GPa with the vibrations and strains stiffened by their likely error, so in this method the structure is mechanically unstable. The lowest eigenvalue belongs to the strain ε₄, with x along a and y in the plane of a and b. What the strained cells gave in r²SCAN follows. Those numbers are for a cell that is held in this shape, and don't count as results. Elastic constants, with the atoms free and no field: C₁₁ = 40.0, C₁₂ = 14.6, C₁₃ = 22.9, C₃₃ = 101, C₄₄ = −4.1 and C₁₄ = −1.2 GPa. Piezoelectric stress coefficients, with x along a and y in the plane of a and b: e₁₅ = 0.12, e₂₂ = 0.11, e₃₁ = 0.19 and e₃₃ = 0.14 C/m².", "The remaining notes are on the crystal's structure and ground state.", "The crystal lies 79 meV per atom above another structure of this formula, one from our own calculations in space group R-3c."]}, "run_times": {"this_property": ["r²SCAN DFPT Γ-point phonons, permittivity and Born charges with their ground state (4 atoms, 196 k-points, further k-points of its own for the field's response): 15 s on 4 vCPUs (Intel Xeon 6975P-C).", "r²SCAN single point with Berry-phase polarisation, 5 runs (4 atoms, 7×7×7 k-mesh): 9 to 13 s each on 4 vCPUs (Intel Xeon), summing to 58 s.", "Together these used 4.9 vCPU-minutes."]}}